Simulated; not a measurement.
{"formula": "W3Mn3C", "space_group": "Fd-3m", "property": "magnetic moments under pressure", "method": {"name": "r²SCAN, from cells of slightly less and more volume with the shape and atoms relaxed, at 0 K", "program": "dft", "known_error": "In our tests of r²SCAN on three strongly magnetic metals, the net moment's fall with pressure was within 12% of the measured one in two of them, but three times too small in YFe₂, and in 29 crystals whose d ln m/d ln V was 1 or more, another meta-GGA found no magnetic order in half, and typically differed by a factor of two in the rest."}, "notes": ["r²SCAN can give V, Cr or Mn moments that are too large, or that the real metal lacks, and may then make it far too soft. In one test, on ten metals in which a third or more of the atoms were of those elements and had at least 1 μB, three bulk moduli were 24 to 43% below the measured ones, and the rest within 18%.", "The values leave out spin–orbit coupling.", "The remaining notes are on the crystal's structure and ground state.", "r²SCAN can give a metal moments that are too large, or that the real one lacks, and can choose the wrong order."], "values": {"log_moment_slope_with_log_volume": 2.33, "hydrostatic_bulk_modulus_GPa": 207}, "structure": {"origin_choice": 2, "cell": {"a": 11.264}, "sites": [["W", "48f", 0.4353, 0.125, 0.125], ["Mn", "16c", 0, 0, 0], ["Mn", "32e", 0.2079, 0.2079, 0.2079], ["C", "16d", 0.5, 0.5, 0.5]], "relaxed_in": "r²SCAN", "starting_structure": "a calculated one from the Materials Project"}, "ground_state": {"method": "r²SCAN", "program": "dft", "energy_above_hull_meV_per_atom": 68, "magnetic_order": "ferrimagnetic"}, "notes_on_the_results": {"notes": ["With 2% less and more volume (steps of 0.02 in ln V), and the shape and atoms relaxed, in the same magnetic order, the pressure changes by +4.32 and −3.95 GPa, which is a bulk modulus of 207 GPa.", "The integral of the spin density's size, which is 1.35 μB per atom, changes by −4.87% when squeezed and by +4.47% when stretched, so d ln m/d ln V is 2.33. The net moment changes by +0.024 and −0.014 μB per formula unit."]}, "run_times": {"this_property": ["r²SCAN relaxation in a fixed cell, 3 runs (28 atoms, 7×7×7 k-mesh, spin-polarised): from 54 s to 62 s (both of those: 4 steps) on 16 vCPUs (AMD EPYC), summing to 3.0 min."]}}